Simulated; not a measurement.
{"formula": "HfO2", "space_group": "P4_2/nmc", "property": "a dopant's or impurity's charge states, levels and formation energy", "of": {"defect": "C on Hf's site"}, "series": ["Guests on Hf's site in HfO2 (P4_2/nmc)", "C on Hf's site in different crystals"], "results": {"r²SCAN": {"method": {"name": "r²SCAN supercell at one k-point, searched from several starting structures in PBEsol, corrected for its size, and set against HSE06's band edges", "program": "VASP 6.6.1 for the supercells and the alignment of the band edges, and our DFT code for the host's permittivities, gap in HSE06 and competing phases, with our own scripts for the search, the relaxations and the size correction", "known_error": "As it's run here, against 16 measured levels of s and p elements on a site (12 in Si or Ge), this method was 0.09 eV off on average, or 7% of the gap (34% at worst), where guessing mid-gap is 31% off. That passed our mark. It gave no value for 2 more. The tests of the method as it's run here weren't blind: the calculation, and our rules for which values count, were refined after results on those cases had been seen, though nothing was fitted to them. Formation energies were checked only for 8 interstitial 3d metals in Si, and were 0.43 eV (16%) from measured ones on average, and mostly too low.", "formation_energies": "They are VASP's, and aren't shifted to our DFT code's, since no repeat in that code gave one. Only one of the host's elements is set by our DFT code's formation energy of the host. VASP's PAW files here are lighter, and on 247 binary compounds such files' formation energies differed from our DFT code's by 2% on average, but by up to 0.6 eV an ion in oxides."}, "values": {"stable_charges": null, "transition_levels": null, "formation_energy_with_fermi_level_at_valence_band_top_eV": null, "formation_energy_with_fermi_level_in_mid_gap_eV": null}}, "HSE06": {"method": {"name": "HSE06 supercell at one k-point, with the atoms relaxed from where r²SCAN left them after a search in PBEsol, and also from where the other hybrid did, and corrected for its size", "program": "Our DFT code, after the semilocal runs in VASP 6.6.1, with our own scripts for the search, the relaxations and the size correction", "known_error": "As it's run here, against 18 measured levels of s and p elements on a site (13 in Si or Ge), this method was 0.08 eV off on average, or 9% of the gap (36% at worst), and mostly too high, where guessing mid-gap is 32% off. That passed our mark. The tests of the method as it's run here weren't blind: the calculation, and our rules for which values count, were refined after results on those cases had been seen, though nothing was fitted to them."}, "values": {"stable_charges": null, "transition_levels": null}}, "DD-RSH-CAM": {"method": {"name": "DD-RSH-CAM supercell at one k-point, with the atoms relaxed from where r²SCAN left them after a search in PBEsol, and corrected for its size", "program": "Our DFT code, after the semilocal runs in VASP 6.6.1, with our own scripts for the search, the relaxations and the size correction", "known_error": "As it's run here, against 16 measured levels of s and p elements on a site (13 in Si or Ge), this method was 0.10 eV off on average, or 10% of the gap (42% at worst), and mostly too high, where guessing mid-gap is 31% off. That passed our mark. It gave no value for 2 more. The tests of the method as it's run here weren't blind: the calculation, and our rules for which values count, were refined after results on those cases had been seen, though nothing was fitted to them."}, "values": {"stable_charges": null, "transition_levels": null}}}, "explaining_quantities": {"about": "These are for the first supercell, and the charges that came out stable, except those whose energy is only an estimate. Each functional relaxes from the last one's structure, and stops once it's predicted to gain under 8 meV more (16 in r²SCAN, after its first step), so distances may be a few hundredths of an Å off its own minimum, or still the last one's. One k-point can split bonds that should be equal, by as much as 6% for a soft centre in a narrow gap, and so a splitting of that size doesn't show a real distortion. A guest's move off its site may be false too. Orbitals are Kohn–Sham ones at the supercell's one k-point, which misses the band edges, and count from that functional's own valence-band top with no correction for the cell's charge, so they aren't transition levels. The nearest atoms needn't all be bonded.", "host_band_edges_on_r²SCAN's_structure_with_the_mean_potentials_aligned": {"r²SCAN": {"valence_band_top_eV": 0.0, "conduction_band_bottom_eV": 5.25}, "HSE06": {"valence_band_top_eV": -0.68, "conduction_band_bottom_eV": 5.68}}, "r²SCAN": {"moments_and_shares": "within VASP's atomic spheres", "nearest_atoms_of_the_replaced_atom_Å": {"O": [2.05, 2.05, 2.05, 2.05, 2.39, 2.39, 2.39, 2.39]}, "by_charge": {"+4": {"is_settled": false, "nearest_atoms_Å": {"O": [1.27, 1.29, 1.32, 2.27, 2.71, 2.9], "Hf": [2.7, 2.85]}, "largest_move_of_a_host_atom_Å": 1.63, "the_cell's_moment_μB": 0, "highest_filled_orbital": {"eV": 0.85, "percent_on_the_guest": 0}, "lowest_empty_orbital": {"eV": 4.42, "percent_on_the_guest": 0}}, "+3": {"is_settled": false, "nearest_atoms_Å": {"O": [1.27, 1.27, 1.32, 2.74, 2.84, 2.96], "Hf": [2.77, 2.88]}, "guest_off_its_site_Å": 1.33, "largest_move_of_a_host_atom_Å": 1.04, "the_cell's_moment_μB": 1, "moment_on_the_guest_μB": 0.0, "highest_filled_orbital": {"eV": 0.08, "percent_on_the_guest": 0}, "lowest_empty_orbital": {"eV": 1.85, "percent_on_the_guest": 0}}, "0": {"is_settled": false, "nearest_atoms_Å": {"O": [1.27, 1.27, 1.33, 2.62, 2.97, 2.98], "Hf": [2.72, 2.84]}, "guest_off_its_site_Å": 1.33, "largest_move_of_a_host_atom_Å": 0.58, "the_cell's_moment_μB": 0, "highest_filled_orbital": {"eV": 0.14, "percent_on_the_guest": 0}, "lowest_empty_orbital": {"eV": 4.94, "percent_on_the_guest": 24}}, "-2": {"is_settled": false, "nearest_atoms_Å": {"O": [1.34, 1.35, 2.42, 2.66, 2.9, 2.93, 3.0, 3.05]}, "guest_off_its_site_Å": 0.68, "largest_move_of_a_host_atom_Å": 0.58, "the_cell's_moment_μB": 0, "highest_filled_orbital": {"eV": 2.32, "percent_on_the_guest": 48}, "lowest_empty_orbital": {"eV": 5.12, "percent_on_the_guest": 35}}, "-3": {"is_settled": false, "nearest_atoms_Å": {"O": [1.43, 1.46, 2.58, 2.59, 2.97, 3.02, 3.04], "Hf": [2.99]}, "guest_off_its_site_Å": 0.75, "largest_move_of_a_host_atom_Å": 0.7, "the_cell's_moment_μB": 1, "moment_on_the_guest_μB": 0.43, "highest_filled_orbital": {"eV": 4.24, "percent_on_the_guest": 55}, "lowest_empty_orbital": {"eV": 5.15, "percent_on_the_guest": 0}}}}, "HSE06": {"moments_and_shares": "Hirshfeld's and Voronoi's, in our DFT code", "nearest_atoms_of_the_replaced_atom_Å": {"O": [2.06, 2.06, 2.06, 2.07, 2.38, 2.38, 2.38, 2.38]}, "by_charge": {"+4": {"is_settled": false, "nearest_atoms_Å": {"O": [1.27, 1.3, 2.28, 2.72, 2.89], "Hf": [2.7, 2.84]}, "guest_off_its_site_Å": 1.32, "largest_move_of_a_host_atom_Å": 1.64, "the_cell's_moment_μB": 0, "highest_filled_orbital": {"eV": 0.92, "percent_on_the_guest": 1}, "lowest_empty_orbital": {"eV": 6.19, "percent_on_the_guest": 0}}, "+3": {"is_settled": false, "nearest_atoms_Å": {"O": [1.3, 2.74, 2.79, 2.95], "Hf": [2.78, 2.87]}, "guest_off_its_site_Å": 1.32, "largest_move_of_a_host_atom_Å": 1.04, "the_cell's_moment_μB": 1, "moment_on_the_guest_μB": 0.0, "highest_filled_orbital": {"eV": 0.2, "percent_on_the_guest": 0}, "lowest_empty_orbital": {"eV": 3.56, "percent_on_the_guest": 0}}, "0": {"is_settled": false, "nearest_atoms_Å": {"O": [1.27, 2.64, 2.97, 2.99], "Hf": [2.72, 2.85]}, "guest_off_its_site_Å": 1.34, "largest_move_of_a_host_atom_Å": 0.6, "the_cell's_moment_μB": 0, "highest_filled_orbital": {"eV": 0.14, "percent_on_the_guest": 0}, "lowest_empty_orbital": {"eV": 6.19, "percent_on_the_guest": 19}}, "-2": {"is_settled": false, "nearest_atoms_Å": {"O": [1.34, 1.35, 2.42, 2.65, 2.9, 2.92, 2.99, 3.04]}, "guest_off_its_site_Å": 0.68, "largest_move_of_a_host_atom_Å": 0.59, "the_cell's_moment_μB": 0, "highest_filled_orbital": {"eV": 2.44, "percent_on_the_guest": 57}, "lowest_empty_orbital": {"eV": 6.38, "percent_on_the_guest": 29}}, "-3": {"is_settled": false, "nearest_atoms_Å": {"O": [1.44, 1.47, 2.59, 2.6, 2.96, 3.01, 3.03], "Hf": [3.01]}, "guest_off_its_site_Å": 0.73, "largest_move_of_a_host_atom_Å": 0.71, "the_cell's_moment_μB": 1, "moment_on_the_guest_μB": 0.62, "highest_filled_orbital": {"eV": 4.57, "percent_on_the_guest": 62}, "lowest_empty_orbital": {"eV": 6.29, "percent_on_the_guest": 0}}}}, "DD-RSH-CAM": {"moments_and_shares": "Hirshfeld's and Voronoi's, in our DFT code", "nearest_atoms_of_the_replaced_atom_Å": {"O": [2.06, 2.06, 2.06, 2.06, 2.38, 2.38, 2.38, 2.39]}, "by_charge": {"+4": {"is_settled": false, "nearest_atoms_Å": {"O": [1.25, 1.25, 1.28, 2.34, 2.65, 2.94], "Hf": [2.73, 2.82]}, "guest_off_its_site_Å": 1.45, "largest_move_of_a_host_atom_Å": 1.66, "the_cell's_moment_μB": 2, "moment_on_the_guest_μB": 0.01, "highest_filled_orbital": {"eV": 0.12, "percent_on_the_guest": 0}, "lowest_empty_orbital": {"eV": 4.8, "percent_on_the_guest": 2}}, "+3": {"is_settled": false, "nearest_atoms_Å": {"O": [1.25, 1.25, 1.29, 2.73, 2.84, 2.97], "Hf": [2.76, 2.86]}, "guest_off_its_site_Å": 1.35, "largest_move_of_a_host_atom_Å": 1.06, "the_cell's_moment_μB": 1, "moment_on_the_guest_μB": 0.0, "highest_filled_orbital": {"eV": 0.12, "percent_on_the_guest": 0}, "lowest_empty_orbital": {"eV": 4.98, "percent_on_the_guest": 0}}, "0": {"is_settled": false, "nearest_atoms_Å": {"O": [1.25, 1.25, 1.3, 2.63, 2.99, 2.99], "Hf": [2.71, 2.83]}, "guest_off_its_site_Å": 1.36, "largest_move_of_a_host_atom_Å": 0.62, "the_cell's_moment_μB": 0, "highest_filled_orbital": {"eV": 0.13, "percent_on_the_guest": 0}, "lowest_empty_orbital": {"eV": 7.3, "percent_on_the_guest": 12}}, "-2": {"is_settled": false, "nearest_atoms_Å": {"O": [1.32, 1.33, 2.42, 2.62, 2.95, 2.97, 3.05], "Hf": [3.06]}, "guest_off_its_site_Å": 0.73, "largest_move_of_a_host_atom_Å": 0.61, "the_cell's_moment_μB": 0, "highest_filled_orbital": {"eV": 2.69, "percent_on_the_guest": 58}, "lowest_empty_orbital": {"eV": 7.48, "percent_on_the_guest": 11}}, "-3": {"is_settled": false, "nearest_atoms_Å": {"O": [1.44, 1.47, 2.59, 2.59, 3.0, 3.05, 3.06], "Hf": [3.01]}, "guest_off_its_site_Å": 0.75, "largest_move_of_a_host_atom_Å": 0.73, "the_cell's_moment_μB": 1, "moment_on_the_guest_μB": 0.64, "highest_filled_orbital": {"eV": 4.8, "percent_on_the_guest": 64}, "lowest_empty_orbital": {"eV": 7.29, "percent_on_the_guest": 0}}}}}, "structure": {"host": {"relaxed_in": "r²SCAN", "relaxed_by": "our DFT code", "origin_choice": 2, "cell": {"a": 3.576, "c": 5.202}, "sites": [["Hf", "2a", 0.75, 0.25, 0.75], ["O", "4d", 0.25, 0.25, 0.0538]], "starting_structure": "a calculated one from the Materials Project"}, "defect_in_r²SCAN": {"supercell_vectors_Å": [[3.576, 7.153, -5.202], [3.576, 7.153, 5.202], [7.153, -3.576, -5.202]], "the_16_nearest_atoms_from_the_guest_by_charge_Å": {"+4, not settled": [["O", -0.53, -0.31, -1.11], ["O", 0.61, 1.1, 0.26], ["O", -0.38, -0.65, 1.09], ["O", 1.95, -1.15, -0.1], ["Hf", -0.75, 1.31, 2.24], ["O", -2.39, 1.06, 0.73], ["Hf", -2.74, -0.61, -0.49], ["O", 2.6, -0.65, 1.12], ["O", 1.13, 1.58, -2.27], ["O", 2.78, -0.76, -1.18], ["Hf", 1.04, 3.03, -0.65], ["O", -2.48, 1.01, -1.89], ["O", -0.73, 3.03, 1.1], ["O", 1.06, 0.94, 2.98], ["Hf", -0.72, 1.29, -3.0], ["Hf", -0.79, -2.37, 2.27]], "+3, not settled": [["O", 0.81, 0.96, 0.22], ["O", -0.54, -0.31, -1.11], ["O", -0.46, -0.59, 1.09], ["O", -2.41, 1.1, 0.68], ["Hf", -0.82, 1.32, 2.29], ["O", 1.88, -2.13, -0.05], ["Hf", -2.76, -0.61, -0.56], ["O", 1.16, 1.5, -2.28], ["O", 2.55, -1.43, -0.95], ["Hf", 1.07, 2.94, -0.67], ["O", -0.68, 2.97, 1.11], ["O", 1.04, 0.94, 2.97], ["O", -2.51, 0.96, -1.98], ["Hf", -0.71, 1.2, -3.03], ["O", -0.83, 2.87, -1.51], ["Hf", -0.8, -2.38, 2.23]], "0, not settled": [["O", -0.54, -0.35, -1.09], ["O", 0.77, 1.0, 0.19], ["O", -0.41, -0.56, 1.13], ["O", -2.3, 1.15, 0.51], ["Hf", -0.82, 1.31, 2.24], ["Hf", -2.72, -0.56, -0.6], ["O", 1.08, -2.69, 0.68], ["O", 1.09, 1.51, -2.32], ["O", 3.0, -0.63, 1.0], ["O", -0.64, 3.0, 1.07], ["Hf", 1.07, 2.99, -0.75], ["O", 1.05, 1.01, 2.92], ["O", -2.33, -2.27, 0.46], ["Hf", -0.65, -2.55, 1.99], ["O", 2.79, -0.61, -1.77], ["O", -0.82, 2.94, -1.57]], "-2, not settled": [["O", -1.21, -0.1, -0.56], ["O", 0.02, 1.09, 0.79], ["O", 0.53, 1.6, -1.73], ["O", -1.77, -0.57, 1.9], ["O", 2.6, -0.42, -1.2], ["O", 0.43, -2.56, 1.37], ["O", 0.39, -2.56, -1.52], ["O", 2.47, -0.59, 1.68], ["Hf", 0.49, 3.04, -0.08], ["Hf", -1.31, 1.29, -2.54], ["Hf", -3.12, -0.39, 0.24], ["Hf", -1.46, 1.32, 2.63], ["O", -1.36, 3.07, -0.97], ["O", -1.3, -0.61, -3.24], ["O", 0.33, 0.99, 3.44], ["Hf", 2.36, 1.26, -2.51]], "-3, not settled": [["O", -1.2, -0.11, -0.78], ["O", -0.22, 1.27, 0.69], ["O", 0.52, 1.59, -1.96], ["O", -1.82, -0.63, 1.73], ["O", 0.46, -2.69, 1.18], ["Hf", 0.54, 2.92, -0.32], ["O", 2.51, -0.68, 1.53], ["O", 2.66, -0.47, -1.39], ["Hf", -3.06, -0.49, 0.03], ["Hf", -1.48, 1.3, 2.42], ["O", 0.39, -2.63, -1.72], ["Hf", -1.31, 1.13, -2.67], ["O", 0.29, 0.95, 3.29], ["Hf", 2.18, 1.0, 2.56], ["O", -1.36, 3.13, -1.11], ["O", 2.05, 2.66, 1.36]]}}}, "notes": {"on all the methods": ["Charges from +4 to −4 were calculated, in a supercell of 60 atoms whose images lie 9.5 Å apart. There, at one mean-value k-point, away from Γ, VASP relaxed 41 defect structures with PBEsol, and then, with r²SCAN, the best at each charge that the defect held. A relaxation stops, often at its first step in the second functional, once it is predicted to gain under 4 meV more in the first or 8 meV in the second (16 after its first step), and that gain is counted. One that runs out of steps may have up to 50 meV left. The size correction (after Kumagai and Oba) uses a static permittivity of 17 to 175 by axis.", "An electron that might trap itself beside it wasn't sought.", "Only the nearest neighbours are listed, so longer bonds may be left out.", "Every value leaves out spin–orbit coupling, which in r²SCAN hardly changes the host's gap.", "The host was relaxed with its symmetry kept. On a coarser k-mesh that both codes took, VASP's gap with the supercell's PAW files differs from our DFT code's in HSE06 by −0.059 eV (−0.9%), and in DD-RSH-CAM by −0.156 eV (−2.1%). The conduction-band bottom is set by our DFT code's gap, so depths below it from VASP's cells would change by as much against VASP's own.", "DD-RSH-CAM's share of exact exchange comes from the electronic permittivity in r²SCAN, and wasn't made self-consistent. Fitted to the screening in the random-phase approximation on r²SCAN's bands, its inverse range is 1.53 Å⁻¹.", "The search can miss a lower structure. In the quickest 59 settled defects of a random sample, twelve further random starting structures at each charge that they held lowered the least energy at some Fermi level by over 0.1 eV in 8, in r²SCAN's first supercell, and by up to 1.3 eV (26% of that gap). This record's search had no such random structures.", "To scale any error here, 0.1 eV is 1.6% of this crystal's gap in HSE06. The tests and other runs of ours that the methods' notes cite mostly used earlier builds of the programs."], "on r²SCAN": ["The band edges are HSE06's, by our DFT code, 6.4 eV apart, with the top placed by VASP. Aligned by the mean electrostatic potential, HSE06's valence-band top lies 0.68 eV below r²SCAN's, and its conduction-band bottom 0.43 eV above r²SCAN's, whose gap is 5.25 eV with the supercell's settings. Unless it is said below, a deep level stays put while those edges move, so its depth changes by that edge's shift.", "The defect's levels aren't settled, since at a charge of −3 and −4 a rearrangement reached the far half of the cell. Started from the same rearrangement, the perfect supercell gains nothing that matters in PBEsol, so the rearrangement is the defect's own, and reaches too far for this cell.", "The study goes on without counting those runs of the defect, so none of the numbers below is settled. That leaves no calculated state at a charge of −4, though one there may be stable. It may lie far lower, so any formation energy below may be far too high, and any charge beyond those that were calculated is a guess. It takes more than one electron at once (negative U), and there the charge +2 lies 0.49 eV higher and +1 lies 0.29 eV higher with its hole self-trapped (and its self-interaction taken out). (0/−2) lies 4.37 eV above the valence-band top and 2.00 eV below the conduction-band bottom. It takes more than one electron at once (negative U), and there the charge −1 lies 0.20 eV higher. (−2/−3) lies 5.40 eV above the valence-band top and 0.97 eV below the conduction-band bottom.", "At a charge of 0, it has 3 O at 1.27 to 1.33 Å, where Hf had 8 O at 2.06 to 2.39 Å (of which 5 O are now 2.97 to 3.55 Å away), and lies 1.3 Å off the site. At a charge of −2, it has 3 O at 1.34 to 2.42 Å, where Hf had 8 O at 2.06 to 2.39 Å (of which 5 O are now 2.66 to 3.05 Å away), and lies 0.7 Å off the site. At a charge of −3, with one unpaired electron and 67% of the atoms' spin on one C, it has 4 O at 1.43 to 2.59 Å, where Hf had 8 O at 2.06 to 2.39 Å (of which 4 O are now 2.97 to 3.16 Å away), and lies 0.7 Å off the site. At a charge of +3, with one unpaired electron and 87% of the atoms' spin on two O, it has 3 O at 1.27 to 1.32 Å, where Hf had 8 O at 2.06 to 2.39 Å (of which 5 O are now 2.84 to 3.78 Å away), and lies 1.3 Å off the site, and 2 O atoms have moved 1.0 Å off their sites, and two O have formed a bond of 1.32 Å. At a charge of +4, it has 3 O at 1.27 to 1.32 Å, where Hf had 8 O at 2.06 to 2.39 Å (of which 5 O are now 2.27 to 3.52 Å away), and lies 1.3 Å off the site, and one O atom has moved 1.6 Å off its site, and two O have formed a bond of 1.42 Å.", "Where the energy is below zero, the defect would form until it had moved the Fermi level.", "Its luminescence isn't settled, since its levels aren't, so these numbers are only for information. Of that relaxation, 0.56 eV is the correction for the cell's size, mostly for the ions' polarisation beyond it. The motion and its forces are only those within the cell. An atom moves by 1.5 Å or more, even to the nearest copy of the final structure. By the forces that set off that motion, the phonons' mean energy is 116 meV, and so the Huang–Rhys factor is 11. That makes the band 0.90 eV wide at half its height in the cold, and 0.91 eV at 300 K. The two states' parabolas cross 1.6 eV up, which is the classical barrier to capture without light. Any error in HSE06's gap passes into these energies. That isn't among the levels above, since the state at a charge of +2 misses being stable by 0.49 eV where it comes nearest. In that state, it has 4 O at 1.29 to 2.36 Å, where Hf had 8 O at 2.06 to 2.39 Å (of which 4 O are now 2.55 to 3.08 Å away), and lies 0.9 Å off the site, and 2 O atoms have moved 0.9 to 1.2 Å off their sites, and two O have formed a bond of 1.46 Å.", "At a charge of 0, −2, −3 and −4 at least one starting structure didn't settle, or moved atoms too far out for this cell, and is left out. The spin isn't settled, since with two unpaired electrons the charge of +4 lies only about 0.06 eV higher than with none.", "These further numbers aren't settled. States at a charge of −3 and −4 aren't counted, since a rearrangement reached the far half of the cell. If they are counted, then by r²SCAN's own states, at +4, +3, +2, +1, 0, −1, −2, −3 and −4, without the trapped one, (0/−4) lies 2.10 eV below the conduction-band bottom, and the uncounted state at a charge of −3 misses being stable by 1.35 eV.", "The chemical potentials rest on energies at 0 K in r²SCAN, by our DFT code, of the elements, the host and any competing phases, each relaxed within its symmetry and searched for lower magnetic states in small cells. Those phases were picked from lists of known and predicted crystals by earlier calculations and learned potentials' estimates, so one may have been missed. Unmeasured cells that seem to be only the host with a little of the guest weren't counted.", "The formation energy depends only on the difference between the two chemical potentials, and other pairs may give the same.", "The potentials depend on a compound that is made of molecules, and is counted as a solid at 0 K. If it's a gas in a real growth, the defect's cost could differ by an eV or more.", "This C has no valence electron left to give once the defect's charge is 0, so at +4 the further holes are on the host's atoms."], "on HSE06": ["The defect's levels aren't settled, since at a charge of −3 and −4 a rearrangement reached the far half of the cell. Started from the same rearrangement, the perfect supercell gains nothing that matters in PBEsol, so the rearrangement is the defect's own, and reaches too far for this cell. The study goes on without counting those runs of the defect, so none of the numbers below is settled. That leaves no calculated state at a charge of −4, though one there may be stable. It may lie far lower, so any formation energy below may be far too high, and any charge beyond those that were calculated is a guess.", "Our DFT code then relaxed the perfect cell and 13 of the defect's structures in HSE06, on the same lattice. The perfect cell's atoms moved by up to 0.02 Å, which gained 0.04 eV, and the defect's structures were given the same moves beforehand. The valence-band top and the gap of 6.33 eV are HSE06's by our DFT code for the crystal's own cell, whose atoms were relaxed likewise, but on a k-mesh and with its symmetry kept. That narrowed the gap by 0.03 eV.", "At each structure's end our DFT code searched for a lower electronic state, with the net spin free. The atoms were held in that search, so it can miss a state that is lower only once they have moved. For the states that count it found none more than 0.03 eV lower.", "At a charge of +4 the defect was also relaxed from the structure and spin that it has in DD-RSH-CAM, which gave no clearly lower state that it holds tightly.", "It takes more than one electron at once (negative U), and there the charge +2 lies 0.44 eV higher and +1 lies 0.69 eV higher. (0/−2) lies 4.71 eV above the valence-band top and 1.63 eV below the conduction-band bottom.", "At a charge of −2, it has 3 O at 1.34 to 2.42 Å, where Hf had 8 O at 2.07 to 2.38 Å (of which 5 O are now 2.65 to 3.04 Å away), and lies 0.7 Å off the site. At a charge of −3, with one unpaired electron and 62% of the atoms' spin on one C, it has 2 O at 1.44 to 1.47 Å, where Hf had 8 O at 2.07 to 2.38 Å (of which 6 O are now 2.59 to 3.13 Å away), and lies 0.7 Å off the site, and 3 O atoms have moved 0.5 to 0.7 Å off their sites.", "The defect's own relaxation in HSE06 gained 0.10 eV at +4, 0.14 eV at +3, 0.08 eV at +2, 0.06 eV at +1, 0.05 eV at 0, 0.04 eV at −1, 0.04 eV at −2 and 0.04 eV at −3.", "Its luminescence isn't settled, since its levels aren't, so these numbers are only for information. Of that relaxation, 0.57 eV is the correction for the cell's size, mostly for the ions' polarisation beyond it. The motion and its forces are only those within the cell. An atom moves by 1.5 Å or more, even to the nearest copy of the final structure. By the forces that set off that motion, the phonons' mean energy is 114 meV, and so the Huang–Rhys factor is 13. That makes the band 0.97 eV wide at half its height in the cold, and 0.98 eV at 300 K. The two states' parabolas cross 1.0 eV up, which is the classical barrier to capture without light. Any error in HSE06's gap passes into these energies. That isn't among the levels above, since the state at a charge of +2 misses being stable by 0.44 eV where it comes nearest. In that state, it has 4 O at 1.27 to 2.36 Å, where Hf had 8 O at 2.07 to 2.38 Å (of which 4 O are now 2.53 to 3.07 Å away), and lies 0.9 Å off the site, and 2 O atoms have moved 0.9 to 1.2 Å off their sites, and two O have formed a bond of 1.44 Å.", "At a charge of 0, −2, −3 and −4 at least one starting structure didn't settle, or moved atoms too far out for this cell, and is left out.", "These further numbers aren't settled. States at a charge of −3 and −4 aren't counted, since a rearrangement reached the far half of the cell before the hybrid's own relaxation. If they are counted, then by HSE06's own states, at +4, +3, +2, +1, 0, −1, −2, −3 and −4, (0/−4) lies 1.83 eV below the conduction-band bottom, and the uncounted state at a charge of −3 misses being stable by 1.42 eV.", "This C has no valence electron left to give once the defect's charge is 0, so at +4 the further holes are on the host's atoms."], "on DD-RSH-CAM": ["The defect's levels aren't settled, since at a charge of −3 and −4 a rearrangement reached the far half of the cell. Started from the same rearrangement, the perfect supercell gains nothing that matters in PBEsol, so the rearrangement is the defect's own, and reaches too far for this cell. The study goes on without counting those runs of the defect, so none of the numbers below is settled. That leaves no calculated state at a charge of −4, though one there may be stable. It may lie far lower, so any formation energy below may be far too high, and any charge beyond those that were calculated is a guess.", "Our DFT code then relaxed the perfect cell and twelve of the defect's structures in DD-RSH-CAM, on the same lattice. The perfect cell's atoms moved by up to 0.02 Å, which gained 0.02 eV, and the defect's structures were given the same moves beforehand. The valence-band top and the gap of 7.35 eV are DD-RSH-CAM's by our DFT code for the crystal's own cell, whose atoms were relaxed likewise, but on a k-mesh and with its symmetry kept. That narrowed the gap by 0.01 eV. DD-RSH-CAM's share of exact exchange falls from 100% at short range to 21% at long range, which is the inverse of the crystal's electronic permittivity, and is half way between at 0.3 Å. Where a band edge is made of d levels whose shell isn't full, DD-RSH-CAM's gap can be far too wide: by 1 to 3 eV in the monoxides from MnO to NiO (Liu et al., 2020, J. Phys.: Condens. Matter 32, 015502). In our tests it is 0.7 eV too wide in TiO₂, whose shell is empty, and in LiCoO₂, whose cobalt has no moment, it is 6.5 eV where HSE06 gives 4.2.", "At each structure's end our DFT code searched for a lower electronic state, with the net spin free. The atoms were held in that search, so it can miss a state that is lower only once they have moved. For the states that count it found none more than 0.03 eV lower.", "It takes more than one electron at once (negative U), and there the charge +2 lies 0.48 eV higher and +1 lies 0.50 eV higher. (0/−2) lies 5.40 eV above the valence-band top and 1.95 eV below the conduction-band bottom.", "That puts (+4/+3) 5.05 eV, (+3/0) 4.62 eV, (0/−2) 2.00 eV and (−2/−3) 0.97 eV below HSE06's conduction-band bottom.", "At a charge of 0, it has 3 O at 1.25 to 1.30 Å, where Hf had 8 O at 2.07 to 2.38 Å (of which 5 O are now 2.99 to 3.58 Å away), and lies 1.4 Å off the site. At a charge of −2, it has 3 O at 1.32 to 2.42 Å, where Hf had 8 O at 2.07 to 2.38 Å (of which 5 O are now 2.62 to 3.09 Å away), and lies 0.7 Å off the site. At a charge of +3, with one unpaired electron and 93% of the atoms' spin on two O, it has 3 O at 1.25 to 1.29 Å, where Hf had 8 O at 2.07 to 2.38 Å (of which 5 O are now 2.84 to 3.82 Å away), and lies 1.4 Å off the site, and 2 O atoms have moved 1.0 to 1.1 Å off their sites, and two O have formed a bond of 1.28 Å. At a charge of −3, with one unpaired electron and 64% of the atoms' spin on one C, it has 2 O at 1.44 to 1.47 Å, where Hf had 8 O at 2.07 to 2.38 Å (of which 6 O are now 2.59 to 3.17 Å away), and lies 0.7 Å off the site, and 2 O atoms have moved 0.6 to 0.7 Å off their sites. At a charge of +4, with two unpaired electrons and 92% of the atoms' spin on two O, it has 3 O at 1.25 to 1.28 Å, where Hf had 8 O at 2.07 to 2.38 Å (of which 5 O are now 2.34 to 3.76 Å away), and lies 1.5 Å off the site, and one O atom has moved 1.7 Å towards the defect's site, and two O have formed a bond of 1.18 Å.", "The defect's own relaxation in DD-RSH-CAM gained 0.31 eV at +4, 0.19 eV at +3, 0.12 eV at +2, 0.10 eV at +1, 0.09 eV at 0, 0.06 eV at −1, 0.06 eV at −2 and 0.04 eV at −3.", "Its luminescence isn't settled, since its levels aren't, so these numbers are only for information. Of that relaxation, 0.64 eV is the correction for the cell's size, mostly for the ions' polarisation beyond it. The motion and its forces are only those within the cell. An atom moves by 1.5 Å or more, even to the nearest copy of the final structure. By the forces that set off that motion, the phonons' mean energy is 117 meV, and so the Huang–Rhys factor is 13. That makes the band 1.01 eV wide at half its height in the cold, and 1.02 eV at 300 K. The two states' parabolas cross 1.2 eV up, which is the classical barrier to capture without light. Any error in DD-RSH-CAM's gap passes into these energies. That isn't among the levels above, since the state at a charge of +2 misses being stable by 0.48 eV where it comes nearest.", "At a charge of 0, −2, −3 and −4 at least one starting structure didn't settle, or moved atoms too far out for this cell, and is left out.", "These further numbers aren't settled. States at a charge of −3 and −4 aren't counted, since a rearrangement reached the far half of the cell before the hybrid's own relaxation. If they are counted, then by DD-RSH-CAM's own states, at +4, +3, +2, +1, 0, −1, −2, −3 and −4, (0/−4) lies 2.14 eV below the conduction-band bottom, and the uncounted state at a charge of −3 misses being stable by 1.51 eV."]}, "run_times": ["HSE06 single point, with a search for lower states, in our DFT code, 2 runs (60 atoms): 241 to 285 s each on 8 vCPUs (AMD EPYC, Intel Xeon).", "HSE06 relaxation, with a search for lower states, in our DFT code, 14 runs (60 atoms): 189 to 1,496 s each on 8 vCPUs (AMD EPYC, Intel Xeon).", "HSE06 band edges of the host in our DFT code (6 atoms): 10 s on 16 vCPUs (AMD EPYC).", "HSE06 relaxation of the host's own cell in our DFT code (6 atoms): 26 s on 8 vCPUs (Intel Xeon).", "HSE06 band edges of the host in our DFT code (6 atoms): 33 s on 8 vCPUs (Intel Xeon).", "DD-RSH-CAM single point, with a search for lower states, in our DFT code, 2 runs (60 atoms): 470 to 559 s each on 8 vCPUs (AMD EPYC, Intel Xeon).", "DD-RSH-CAM relaxation, with a search for lower states, in our DFT code, 13 runs (60 atoms): 292 to 5,447 s each on 8 vCPUs (AMD EPYC, Intel Xeon).", "DD-RSH-CAM band edges of the host in our DFT code (6 atoms): 11 s on 16 vCPUs (AMD EPYC).", "DD-RSH-CAM relaxation of the host's own cell in our DFT code (6 atoms): 35 s on 8 vCPUs (AMD EPYC).", "DD-RSH-CAM band edges of the host in our DFT code (6 atoms): 24 s on 8 vCPUs (AMD EPYC)."]}